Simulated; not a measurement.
{"material": "amorphous SiO₂/largely crystalline HfO₂ with an oxide layer of 75% U and 25% Al", "family": "dipole layers between amorphous silica and largely crystalline hafnia", "design": {"dopant": "U", "codopant": "Al", "share": 25}, "added_cations_1e14_per_cm2": {"Al": 1.81, "U": 5.44}, "method": "Learned potentials made this structure. NEP89 quenched the two films, and PET-MAD relaxed them, and then, with every mass set to 25 u, melted the middle of the stack at 5000 K, held it at 3200 K for 4.5 ps, cooled it to 1400 K in 9 ps and then to 100 K, and relaxed it. r²SCAN at 500 eV (PAW, Γ point, dipole correction) then relaxed it for up to 12 steps, towards 0.12 eV/Å. Atoms tagged 0 stayed where the potentials put them, and those tagged 2 moved as one body. The undoped stacks' and crystalline oxides' values were calculated beforehand in the DFT code, with the same PAW files. A threshold shift is the vacuum step of a blank, which is the same stack with a layer of HfO₂, less this stack's.", "check_against_measurements": "This method missed its check: for six elements, differences between mean shifts were 0.32 V off, where 0.25 was allowed and predicting no change gives 0.44. That supports a large change's direction, and not its size. The other quantities are unchecked. Measured with Al alone, in other stacks: +40 mV for each 10¹⁴/cm² (Suarez-Segovia et al., IEEE Electron Device Letters), and +0.12 V for 0.56 nm of its oxide (Zheng et al., IEEE Transactions on Electron Devices, 2022). No measured shift was compared for U.", "limits": "There is no silicon channel, gate metal or fixed charge, and the layer was put at the interface by hand. The potentials have no explicit long-range electrostatics. PET-MAD's energies favour large dipoles more than r²SCAN's do, so it probably exaggerates differences between layers. The slab's free faces can set its gap. The melt's height is fixed by an assumed volume for each oxide, which the added thickness mostly repeats.", "note": "This is one small glass. Its step scatters from glass to glass by 0.6 to 1.2 V, depending on the layer, so only the mean of many is a prediction. A state's shares are as the DFT code divides it among the atoms, and another division would give other shares.", "zero_of_the_shifts": "The blank only adds HfO₂ to HfO₂, which should shift nothing, yet its vacuum step lies 0.26 ± 0.05 V from that of the stack with no layer, for an unknown cause. So the zero of these shifts is unsure by about that much, and those from the blank were mostly more negative than the measured ones. This layer's mean shift is negative from the blank and positive from the stack with no layer, so the calculation doesn't show which way it moves a threshold.", "threshold_shift_of_all_cells_V": {"mean": -0.113, "standard_error": 0.063, "cells": 118, "mean_from_the_stack_with_no_layer": 0.161}, "r2SCAN": {"vacuum_step_hafnia_less_silica_eV": -1.788, "slab_gap_eV": 1.824, "highest_filled_state_shares": {"Si": 0.03, "O": 0.95, "Hf": 0.0, "Al": 0.01, "U": 0.01}, "lowest_empty_state_shares": {"Si": 0.0, "O": 0.09, "Hf": 0.0, "Al": 0.0, "U": 0.91}, "threshold_shift_V": -0.125, "largest_force_left_eV_per_angstrom": 0.11, "dopants": {"Al": {"effective_coordination_number": 3.98, "oxygen_bond_angstrom": 1.763, "share_of_its_oxygens_on_Si": 0.75, "share_of_its_oxygens_on_Hf": 0.25}, "U": {"effective_coordination_number": 3.29, "oxygen_bond_angstrom": 1.918, "share_of_its_oxygens_on_Si": 0.17, "share_of_its_oxygens_on_Hf": 0.48}}, "Si_O_Si_bridges": 41, "oxygens_on_one_Si": 14, "O_O_bonds": 0}, "structure_from_the_learned_potentials": {"cell_angstrom": [10.5, 10.5, 30.0], "elements": "Si Si O O O O Si Si O Si Si Si O O Si O O O O O Si Si Si O Si Si O O Si Si O Si O O O O O Si Si O O O O O O O O O O O Si O Si O O O Si O O O Si O O O O O O O O Si Si O O O O O O O O Hf Hf O Hf Hf O O Hf O O Hf Hf O O O Hf O O O O O O O Hf O O Hf Hf Hf Hf O O Hf Hf O O O Hf Hf O O O O O O Hf O O Hf Hf O O O O Hf O O Hf O O O Hf O Hf O O Al O O O O O O U O O U O O U O O U U O O O O O Al O O O U", "tags": "01010001011101111101010101100000111011110001101110110101101000011001101012222211222222211221121212121111111222211221222111212212121221111122111111111111111111111111111111111", "positions_angstrom": [[0.085, 1.847, 6.31], [1.079, 8.248, 9.381], [5.733, 1.923, 8.972], [3.84, 1.912, 12.287], [9.48, 2.924, 5.678], [9.494, 8.159, 6.249], [8.336, 3.964, 6.305], [0.718, 7.783, 14.301], [6.788, 7.422, 6.02], [3.032, 3.063, 11.464], [6.885, 2.123, 10.094], [4.218, 1.419, 13.775], [6.843, 3.628, 5.731], [3.122, 4.459, 12.214], [5.922, 7.656, 10.842], [6.826, 3.685, 10.499], [5.96, 6.066, 11.189], [4.254, 2.828, 17.235], [8.656, 5.58, 6.201], [5.228, 0.093, 13.592], [0.212, 9.227, 6.6], [0.143, 3.49, 11.471], [4.4, 2.756, 8.577], [0.253, 1.16, 14.962], [8.275, 7.118, 6.681], [8.629, 7.199, 9.826], [1.592, 9.255, 10.54], [4.267, 8.167, 5.238], [3.259, 9.254, 5.988], [3.869, 7.798, 8.356], [1.657, 8.867, 5.877], [5.261, 3.991, 5.992], [0.157, 9.351, 17.272], [10.233, 7.465, 9.903], [1.469, 2.562, 11.385], [4.216, 2.88, 5.366], [5.444, 8.447, 12.151], [4.572, 9.113, 13.311], [7.211, 5.043, 11.259], [3.635, 3.163, 9.935], [1.594, 2.156, 5.76], [10.28, 0.24, 6.113], [2.362, 7.375, 8.784], [4.89, 7.962, 9.62], [1.591, 8.672, 15.356], [8.092, 7.309, 8.302], [8.296, 1.651, 9.438], [8.607, 10.371, 14.805], [7.675, 4.736, 12.789], [3.715, 9.208, 7.559], [8.654, 3.791, 13.673], [7.478, 8.118, 10.56], [5.203, 6.975, 5.917], [8.432, 5.726, 10.448], [8.313, 3.641, 7.886], [6.405, 0.56, 16.103], [1.944, 8.601, 11.976], [0.012, 2.103, 7.911], [0.614, 8.648, 12.937], [4.516, 6.73, 7.357], [3.172, 1.799, 6.037], [5.078, 5.465, 5.292], [3.427, 1.845, 7.648], [0.415, 4.957, 11.983], [9.977, 3.521, 10.003], [3.462, 0.288, 5.481], [4.916, 3.97, 7.604], [5.013, 8.966, 17.222], [5.12, 2.501, 14.564], [9.313, 2.744, 8.779], [4.713, 7.723, 16.219], [0.502, 9.185, 8.219], [1.314, 2.68, 17.093], [4.296, 4.395, 22.949], [1.82, 2.639, 24.707], [4.628, 6.144, 24.761], [9.878, 2.637, 24.761], [1.82, 6.142, 24.708], [5.69, 1.131, 18.813], [1.712, 7.848, 17.287], [3.186, 9.641, 23.234], [7.068, 9.643, 24.705], [5.774, 7.89, 24.335], [0.522, 4.386, 24.336], [4.296, 0.892, 22.95], [1.768, 7.892, 22.748], [0.521, 7.888, 24.335], [2.95, 8.244, 18.952], [0.338, 4.53, 18.985], [0.524, 0.887, 24.337], [8.436, 9.64, 23.234], [0.4, 2.61, 20.59], [8.698, 7.943, 19.509], [9.548, 0.889, 22.949], [4.369, 2.681, 19.37], [7.019, 7.888, 22.748], [9.385, 4.572, 14.847], [1.82, 9.64, 24.707], [8.745, 2.611, 17.325], [7.07, 6.143, 24.708], [3.486, 6.771, 16.687], [2.963, 9.64, 21.116], [6.962, 4.184, 20.667], [5.687, 2.558, 20.943], [8.21, 2.641, 20.989], [1.795, 7.863, 20.629], [9.589, 6.13, 19.538], [3.185, 6.144, 23.234], [5.771, 0.89, 24.336], [4.628, 9.64, 24.761], [7.066, 2.64, 24.706], [4.298, 9.801, 18.899], [9.705, 9.66, 19.011], [9.879, 6.138, 24.759], [1.768, 4.391, 22.751], [4.548, 8.254, 14.687], [8.435, 2.638, 23.235], [8.436, 6.138, 23.234], [4.626, 2.644, 24.762], [8.042, 6.064, 21.134], [2.934, 2.773, 21.055], [2.907, 4.325, 18.89], [9.546, 4.386, 22.95], [8.12, 9.723, 21.169], [3.186, 2.643, 23.234], [7.018, 0.89, 22.75], [0.51, 0.879, 18.803], [5.771, 4.392, 24.337], [6.813, 5.658, 17.807], [7.016, 4.392, 22.751], [8.487, 0.796, 19.19], [1.768, 0.893, 22.749], [9.547, 7.889, 22.947], [7.062, 7.983, 20.646], [8.932, 10.137, 11.981], [6.2, 6.84, 19.259], [6.925, 0.853, 20.525], [0.598, 7.448, 18.951], [4.297, 7.892, 22.947], [9.878, 9.638, 24.76], [1.686, 0.804, 20.6], [2.914, 6.129, 21.087], [1.695, 4.51, 20.644], [0.367, 6.095, 21.055], [5.731, 9.525, 20.307], [9.864, 5.876, 15.89], [1.404, 6.362, 14.069], [9.528, 2.854, 12.578], [7.793, 2.5, 14.308], [0.944, 5.982, 16.725], [8.014, 9.2, 17.464], [2.692, 10.126, 17.187], [7.78, 8.61, 15.771], [2.426, 7.109, 11.691], [8.256, 4.558, 19.101], [8.042, 0.708, 13.092], [6.81, 1.352, 11.535], [3.095, 9.431, 12.758], [6.289, 2.345, 16.292], [5.753, 4.238, 19.012], [8.675, 6.262, 17.19], [2.582, 4.286, 16.88], [1.449, 0.493, 16.104], [9.765, 7.47, 15.041], [3.178, 0.971, 19.277], [6.47, 4.212, 16.335], [7.31, 8.273, 14.094], [2.994, 1.014, 14.746], [1.914, 5.67, 12.526], [6.156, 6.924, 16.298], [0.485, 9.577, 20.598], [2.671, 4.126, 15.111], [9.784, 2.635, 18.882]]}, "structure_after_r2SCAN": {"cell_angstrom": [10.5, 10.5, 30.0], "elements": "Si Si O O O O Si Si O Si Si Si O O Si O O O O O Si Si Si O Si Si O O Si Si O Si O O O O O Si Si O O O O O O O O O O O Si O Si O O O Si O O O Si O O O O O O O O Si Si O O O O O O O O Hf Hf O Hf Hf O O Hf O O Hf Hf O O O Hf O O O O O O O Hf O O Hf Hf Hf Hf O O Hf Hf O O O Hf Hf O O O O O O Hf O O Hf Hf O O O O Hf O O Hf O O O Hf O Hf O O Al O O O O O O U O O U O O U O O U U O O O O O Al O O O U", "tags": "01010001011101111101010101100000111011110001101110110101101000011001101012222211222222211221121212121111111222211221222111212212121221111122111111111111111111111111111111111", "positions_angstrom": [[0.085, 1.847, 6.31], [1.09, 8.257, 9.374], [5.733, 1.923, 8.972], [4.002, 2.017, 12.252], [9.48, 2.924, 5.678], [9.494, 8.159, 6.249], [8.336, 3.964, 6.305], [0.853, 7.861, 14.306], [6.788, 7.422, 6.02], [3.106, 3.127, 11.461], [6.882, 2.163, 10.07], [4.31, 1.461, 13.728], [6.843, 3.628, 5.731], [3.174, 4.517, 12.224], [5.955, 7.673, 10.813], [6.836, 3.72, 10.475], [5.99, 6.091, 11.206], [4.363, 2.884, 17.202], [8.656, 5.58, 6.201], [5.28, 0.111, 13.579], [0.212, 9.227, 6.6], [0.212, 3.514, 11.447], [4.4, 2.756, 8.577], [0.225, 1.093, 15.209], [8.275, 7.118, 6.681], [8.652, 7.211, 9.814], [1.605, 9.29, 10.519], [4.267, 8.167, 5.238], [3.259, 9.254, 5.988], [3.869, 7.798, 8.356], [1.657, 8.867, 5.877], [5.261, 3.991, 5.992], [0.56, 9.429, 17.359], [10.254, 7.475, 9.914], [1.546, 2.597, 11.417], [4.216, 2.88, 5.366], [5.519, 8.496, 12.116], [4.635, 9.135, 13.268], [7.237, 5.066, 11.25], [3.653, 3.222, 9.923], [1.594, 2.156, 5.76], [10.28, 0.24, 6.113], [2.362, 7.375, 8.784], [4.895, 7.964, 9.619], [1.778, 8.704, 15.357], [8.092, 7.309, 8.302], [8.3, 1.665, 9.46], [8.693, 10.229, 14.532], [7.7, 4.715, 12.778], [3.715, 9.208, 7.559], [8.726, 3.825, 13.655], [7.508, 8.131, 10.546], [5.203, 6.975, 5.917], [8.466, 5.742, 10.457], [8.313, 3.641, 7.886], [6.585, 0.504, 15.962], [1.992, 8.65, 11.945], [0.012, 2.103, 7.911], [0.691, 8.721, 12.951], [4.516, 6.73, 7.357], [3.172, 1.799, 6.037], [5.078, 5.465, 5.292], [3.427, 1.845, 7.648], [0.468, 4.983, 11.96], [10.012, 3.51, 10.001], [3.462, 0.288, 5.481], [4.916, 3.97, 7.604], [5.284, 8.928, 17.097], [5.237, 2.439, 14.634], [9.313, 2.744, 8.779], [4.876, 7.683, 16.131], [0.502, 9.185, 8.219], [1.413, 2.776, 17.087], [4.449, 4.448, 22.921], [1.972, 2.693, 24.679], [4.781, 6.198, 24.733], [10.031, 2.69, 24.733], [1.972, 6.195, 24.68], [5.929, 1.271, 18.625], [1.876, 7.823, 17.253], [3.338, 9.695, 23.206], [7.221, 9.696, 24.677], [5.926, 7.944, 24.307], [0.675, 4.44, 24.308], [4.449, 0.946, 22.922], [1.921, 7.945, 22.72], [0.674, 7.941, 24.307], [3.117, 8.406, 18.854], [0.492, 4.582, 18.978], [0.677, 0.941, 24.309], [8.589, 9.694, 23.206], [0.584, 2.672, 20.586], [8.88, 8.017, 19.457], [9.701, 0.942, 22.921], [4.52, 2.758, 19.351], [7.171, 7.941, 22.72], [9.48, 4.633, 14.794], [1.972, 9.693, 24.679], [8.904, 2.655, 17.341], [7.223, 6.196, 24.68], [3.641, 6.779, 16.668], [3.118, 9.674, 21.118], [7.123, 4.227, 20.648], [5.865, 2.56, 20.884], [8.39, 2.685, 20.933], [2.001, 7.933, 20.596], [9.752, 6.184, 19.537], [3.338, 6.197, 23.206], [5.924, 0.944, 24.308], [4.78, 9.694, 24.733], [7.219, 2.693, 24.678], [4.52, 9.872, 18.707], [9.912, 9.709, 18.971], [10.032, 6.192, 24.731], [1.921, 4.444, 22.723], [4.649, 8.231, 14.62], [8.588, 2.691, 23.207], [8.589, 6.192, 23.206], [4.778, 2.697, 24.734], [8.183, 6.129, 21.094], [3.109, 2.827, 21.029], [3.066, 4.36, 18.892], [9.699, 4.44, 22.922], [8.277, 9.78, 21.137], [3.338, 2.696, 23.206], [7.171, 0.943, 22.722], [0.705, 0.968, 18.796], [5.924, 4.445, 24.309], [6.972, 5.674, 17.774], [7.169, 4.446, 22.723], [8.678, 0.823, 19.142], [1.921, 0.946, 22.721], [9.7, 7.943, 22.919], [7.234, 8.046, 20.594], [8.915, 10.224, 11.841], [6.41, 6.946, 19.159], [7.11, 0.892, 20.47], [0.812, 7.43, 18.941], [4.45, 7.946, 22.919], [10.031, 9.692, 24.732], [1.886, 0.847, 20.578], [3.085, 6.192, 21.043], [1.842, 4.564, 20.625], [0.514, 6.139, 21.057], [5.934, 9.618, 20.15], [10.005, 5.909, 15.847], [1.46, 6.407, 14.056], [9.597, 2.871, 12.568], [7.904, 2.512, 14.312], [1.077, 5.978, 16.7], [8.413, 9.277, 17.252], [3.134, 10.404, 17.018], [7.888, 8.577, 15.67], [2.45, 7.152, 11.673], [8.415, 4.599, 19.085], [8.115, 0.811, 12.988], [6.804, 1.401, 11.525], [3.162, 9.462, 12.718], [6.42, 2.266, 16.338], [5.871, 4.345, 19.046], [8.812, 6.286, 17.143], [2.723, 4.332, 16.88], [1.653, 0.597, 16.136], [9.919, 7.559, 15.092], [3.414, 1.001, 19.289], [6.652, 4.117, 16.402], [7.394, 8.014, 14.082], [2.969, 1.132, 14.565], [1.955, 5.714, 12.507], [6.269, 6.821, 16.215], [0.666, 9.625, 20.556], [2.789, 4.151, 15.116], [9.942, 2.688, 18.888]]}, "run_times": ["melt and quench of 2 cells with the learned potential PET-MAD, 64 runs (173 atoms): 2,999 to 6,741 s each on 4 vCPUs (AMD EPYC, Intel Xeon).", "r²SCAN relaxation, 126 runs (173 atoms): 633 to 6,068 s each on 16 vCPUs (AMD EPYC, Intel Xeon).", "HSE06 single point, 4 runs (173 atoms): 687 to 966 s each on 16 vCPUs (AMD EPYC, Intel Xeon)."]}